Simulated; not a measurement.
{"formula": "LiCl2F8", "space_group": "C2/c", "property": "orbital make-up of the electronic states", "method": {"name": "r²SCAN+rVV10, with Löwdin's projections of the states", "program": "our DFT code", "known_error": "In our tests on 61 crystals, our DFT code and VASP agreed within 0.05 eV on a centre and 1 point on a share nine times in ten, but another choice of orbitals often changes a share by 10 to 60% of itself, and typically moves a centre by 0.1 eV, or by 0.3 for an early metal's d and 0.7 for a metal's p."}, "notes": ["Our DFT code projects the states on free atoms' orbitals, made orthogonal by Löwdin's method, and our own script averages over energy, so counts and shares are approximate.", "A shell's centre is the mean energy of the middle 80% of its filled states, over all its element's atoms, and its marks are the means around their 10% and 90% points. Its count includes its share of the bonds, so a formally empty shell has one too.", "What a shell has below the lowest energy that is counted, as in the 2s bands of N, O and F, is left out, so its count can be short.", "Energies are from the Fermi level, and states are counted down to −12 eV. A shell may have gaps between its marks, so its centre is a mean and needn't be a level. Weight in a distant band can pull a mark far out, and the centre too.", "Densities of states are of both spins, and are converged to about 5%, except beside narrow peaks and in dips. Those at the Fermi level are averaged over about 0.1 eV, so beside a steep edge they take in its tail.", "The rest of the states lies in shells that aren't named, such as most elements' outer s, or in no orbital, as between the atoms. Most metals' empty p shells aren't projected on, so their neighbours' counts and shares take in part of that weight.", "The remaining notes are on the crystal's structure and ground state.", "Without a U, r²SCAN+rVV10 can turn an insulating oxide or halide with moments into a metal.", "r²SCAN+rVV10 can give a metal moments that are too large, or that the real one lacks, and can choose the wrong order."], "caution": "The crystal's structure or ground state is in some doubt; see the notes after the results.", "structure": {"cell": {"a": 12.478, "b": 5.284, "c": 10.463, "beta": 123.81}, "sites": [["Li", "4e", 0, 0.0309, 0.25], ["Cl", "8f", 0.1343, 0.1926, 0.105], ["F", "8f", 0.1051, 0.3472, 0.2314], ["F", "8f", 0.1101, 0.108, 0.6789], ["F", "8f", 0.1358, 0.4702, 0.0281], ["F", "8f", 0.1463, 0.0211, 0.9647]], "relaxed_in": "r²SCAN+rVV10", "starting_structure": "a calculated one from the Alexandria database"}, "values": {"filled_shells": {"Cl 3p": {"electrons_per_atom": 3.2, "centre_eV": -5.69, "lower_mark_eV": -7.7, "upper_mark_eV": -0.5}, "F 2p": {"electrons_per_atom": 5.3, "centre_eV": -3.14, "lower_mark_eV": -6.5, "upper_mark_eV": -1.5}}, "states_at_the_fermi_level_per_eV_per_atom": 0.25, "mean_states_per_eV_per_atom_in_ranges_from_the_fermi_level": {"−1.5 to 0 eV": 0.41, "−0.3 to 0 eV": 0.29, "0 to 0.3 eV": 0.28, "0 to 1.5 eV": 0.061}, "shares_at_the_fermi_level_percent": {"F 2p": 56, "Cl 3p": 41, "the rest": 3}, "states_at_the_fermi_level_per_eV_per_atom_of_its_element": {"Cl 3p": 0.56, "F 2p": 0.19}}, "ground_state": {"method": "r²SCAN+rVV10", "program": "our DFT code", "energy_above_hull_meV_per_atom": 91, "magnetic_order": "ferromagnetic", "kind_of_order_is_decided_in_this_method": false}, "notes_on_the_results": {"notes": ["Within 1.5 eV of the Fermi level the density of states, per eV and atom and averaged over about 0.1 eV, is highest (0.99) at −1.30 eV. It stays above half of that from −1.48 to −1.12 eV. Within 1.5 eV of the Fermi level it is lowest (0.000) at the upper end of that range.", "The remaining notes are on the crystal's structure and ground state.", "The crystal's relaxation moved far from the starting structure.", "Started from a learned potential's guess instead, DFT relaxes the crystal into another form, with space group C2/m and 12.70 Å³ per atom, which is 23 meV per atom lower, and which the energy above the hull doesn't count.", "The magnetic order is undecided, since a rougher run with opposed spins, which are slight within the atomic spheres, ended near or below parallel spins and wasn't followed up.", "The ground state's Fermi level lies about 0.4 eV below a gap of about 3.7 eV, with 2 holes between them for every 22 atoms."]}, "run_times": {"this_property": ["Our DFT code, r²SCAN+rVV10 single point with density of states (22 atoms, 8×8×8 k-mesh, 14×14×14 k-mesh for the density of states, spin-polarised): 15 min on 16 vCPUs (Intel Xeon)."]}}